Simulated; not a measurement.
{"formula": "TaNbNiPd", "space_group": "P4mm", "property": "optical response and colour of a metal", "method": {"name": "r²SCAN", "program": "dft", "known_error": "In our tests on 21 metals, its reflectance near 633 nm missed the measured one by 4 percentage points in the median, but by 19 to 28 in copper, TiN and AuAl₂, and in an earlier test by 38 in VN."}, "notes": ["The spectrum is that of independent particles, without local fields or spin–orbit coupling. The free electrons' damping isn't calculated, but taken as 0.1 eV. The transitions between bands are smeared by 0.1 eV, and their lifetimes, which would smooth peaks and dips, are left out.", "A reflectance is a flat surface's at normal incidence, and the colour is that of its mirror reflection in daylight. They and ε are means over polarisations. The film is free-standing and has that mean ε, and the sunlight is AM1.5G. The sphere is far smaller than the wavelength, and a value for a range is a mean over photon energy.", "The lowest plasmon is taken as the first energy at which ε₁ rises through zero with an ε₂ under 2, or under 5 if that zero is sharp. The strongest peak of energy loss can lie far higher. Over 8 eV ε₁ often grazes zero, so the plasmon can be many eV wide, and another zero could have counted. Its energy hasn't been tested against measurement."], "structure": {"cell": {"a": 3.209, "c": 5.989}, "sites": [["Ta", "1a", 0, 0, 0], ["Nb", "1b", 0.5, 0.5, 0.3014], ["Ni", "1b", 0.5, 0.5, 0.7986], ["Pd", "1a", 0, 0, 0.5482]], "relaxed_in": "r²SCAN", "starting_structure": "a calculated one from the Alexandria database"}, "values": {"unscreened_plasma_energy_of_free_electrons_eV": 4.48, "least_unscreened_plasma_energy_over_polarisations_eV": 3.8, "polarisation_of_plasmon_and_onset": "across c", "lowest_plasmon_eV": 13.04, "interband_onset_eV": null, "reflectance_percent": {"450 nm": 59, "550 nm": 60, "633 nm": 57, "650 nm": 57}, "permittivity_at_633_nm": {"ε1": 9.8, "ε2": 29}, "interband_ε2": {"0.5 eV": 30, "0.75 eV": 29, "1 eV": 39, "1.25 eV": 33, "1.5 eV": 25, "2 eV": 29, "3 eV": 20, "5 eV": 13}, "colour_CIELAB": {"L*": 82, "a*": -4, "b*": 0, "C*": 4}, "sunlight_absorbed_by_an_opaque_piece_percent": 41, "daylight_through_a_10_nm_film_percent": 13, "width_of_hyperbolic_range_eV": 0.0, "absorption_of_a_small_sphere_in_water_um2_per_um3": {"400 to 700 nm": 9.5, "700 to 1350 nm": 3.9}, "mean_interband_ε2_from_800_to_2500_nm": 32}, "ground_state": {"method": "r²SCAN", "program": "dft", "energy_above_hull_meV_per_atom": 60, "magnetic_order": "none"}, "notes_on_the_results": {"notes": ["The free electrons' plasma energy is 4.48 eV (4.8 across c and 3.8 along c). The plasmon is given for light polarised across c, where the crystal conducts best. That polarisation's ε₁ first rises through zero at 0.75 eV, but with an ε₂ of 38 that is too damped to count as a plasmon. The lowest zero that is sharp, or has little loss, is the plasmon at 13.04 eV.", "Up to 8 eV, the mean ε₂ of the transitions between bands has local peaks of 40 at 1.0 eV and 33 at 2.3 eV. For light polarised across c, the ε₂ of the transitions between bands is already over 1 at 0.3 eV, the lowest energy that is looked at, so no onset is given. A clear window, in which it stays under 1 just above the plasmon, is looked for only where the plasmon lies under 5 eV.", "At 633 nm, depending on the polarisation, it reflects 60% across c and 50% along c, a contrast of 10 points.", "The absorption of a small sphere of it in water has no strong, clear peak between 0.5 and 5 eV, but rises to 41 μm² per μm³ by 5 eV. The sphere's plasmon needs ε₁ near −3.5 and a small ε₂.", "From 2.22 eV to 2.97 eV, ε₁ is negative for one polarisation and positive for another, and that is the widest of several such stretches. But to count as hyperbolic it has to be larger in size than ε₂ in both, and no such range is 0.05 eV wide. Within that stretch it comes nearest at 2.48 eV, where ε is −8.7 + 28i across c and 11 + 35i along c."]}, "run_times": {"this_property": ["r²SCAN single point with independent-particle optics (4 atoms, 968 k-points, 484-point k-mesh for the optics, 72 bands, k·p interpolation between the k-points): 63 s on 4 vCPUs (Intel Xeon)."]}}